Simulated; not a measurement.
{"formula": "Hf5MnRu4", "space_group": "P4/mmm", "property": "Mössbauer parameters", "of": {"nucleus": "99Ru"}, "method": {"name": "r²SCAN", "program": "dft", "known_error": "In our tests its isomer shifts missed 11 measured ones by 0.06 mm/s on average, of a range of 1.9."}, "notes": ["The parameters are for atoms at rest. Velocities are for the γ ray of 89.4 keV. The coupling is eQVzz, for the excited level's tabulated quadrupole moment Q of +231 mb (Stone, IAEA, INDC(NDS)-0833, 2021). A site's number counts its element's sites in the structure's order.", "The hyperfine field rests on the calculated magnetic order, leaves out its orbital and dipolar parts, which can be as large, and isn't given as a value. In our tests on two oxides, with parallel spins, it was 0.9 and 2.9 times the measured one.", "The isomer shift is against Ru metal, from the density at the nucleus by a straight line that is fitted to the measured shifts of 11 sites. Four of those are complex ions, which we calculated in salts of our own choice. We haven't compared this nucleus's calculated couplings with measured ones.", "Spin–orbit coupling is left out, which can move the gradients at and beside Hf. In our tests it moved some heavy elements' by next to nothing, and Bi's in Bi₂Se₃ by over half.", "The gradients are those of the magnetic state, whose order, uneven filling of the orbitals or slight distortion can give a site a gradient or an asymmetry that the structure's symmetry forbids."], "caution": "Some of these results are doubtful; see the notes after them.", "values": {"sites": {"Ru1": {"isomer_shift_mm_per_s": -0.09, "quadrupole_coupling_mm_per_s": 0.01, "contact_hyperfine_field_T": null}, "Ru2": {"isomer_shift_mm_per_s": -0.07, "quadrupole_coupling_mm_per_s": -0.05, "Vzz_1e21_V_per_m2": -0.6, "asymmetry": 0, "Vzz_axis": "along c", "contact_hyperfine_field_T": null}}, "mean_isomer_shift_mm_per_s": -0.08}, "structure": {"cell": {"a": 3.211, "c": 16.088}, "sites": [["Hf", "1a", 0, 0, 0], ["Hf", "2g", 0, 0, 0.2026], ["Hf", "2g", 0, 0, 0.4048], ["Mn", "1d", 0.5, 0.5, 0.5], ["Ru", "2h", 0.5, 0.5, 0.1003], ["Ru", "2h", 0.5, 0.5, 0.3004]], "relaxed_in": "r²SCAN", "starting_structure": "a calculated one from the Alexandria database"}, "ground_state": {"method": "r²SCAN", "program": "dft", "energy_above_hull_meV_per_atom": 28, "magnetic_order": "ferromagnetic", "kind_of_order_is_decided_in_this_method": false}, "notes_on_the_results": {"notes": ["At Ru1, a coarser mesh of k-points changes the quadrupole coupling by 0.01 mm/s.", "So its gradient, in 10²¹ V/m², isn't given as a value: Vzz = +0.176 along c and η = 0.", "At Ru1 the calculation gives a contact hyperfine field of zero.", "At Ru2, a coarser mesh of k-points changes the quadrupole coupling by 0.01 mm/s.", "At Ru2 the calculation gives a contact hyperfine field of −0.5 T, counted as positive along the crystal's net spin moment.", "By Löwdin's projections, Ru1's d orbitals hold 7.42 electrons, and dxy + dx²−y² − (dxz + dyz)/2 − dz² is 0.00, with z along the axis of Vzz; Ru2's d orbitals hold 7.43 electrons, and dxy + dx²−y² − (dxz + dyz)/2 − dz² is +0.02, with z along the axis of Vzz. These counts move charge from anions to cations, so they compare only between sites with like neighbours, and to about 0.03 electron. A positive imbalance makes Vzz more positive, but uneven p orbitals, which aren't counted, often outweigh it.", "The remaining notes are on the crystal's structure and ground state.", "The magnetic order is undecided, since the lowest states are too close to rank with confidence. DFT often gives a metal weak moments that the real one lacks, so this one's may not be real."]}, "run_times": {"this_property": ["r²SCAN single point with electric field gradients, 2 runs (10 atoms, spin-polarised): 47 s (1,176 k-points) and 2.3 min (2,400 k-points) on 16 vCPUs (AMD EPYC).", "r²SCAN single point (10 atoms, 512 k-points, spin-polarised): 3.2 min on 4 vCPUs (AMD EPYC).", "Together these used 62 vCPU-minutes."]}}